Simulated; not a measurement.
{"formula": "InAl3P4", "space_group": "P-43m", "property": "refractive index and optical absorption", "method": {"name": "r²SCAN by independent particles, moved to HSE06's gap, without excitons, local fields, phonons or spin–orbit coupling", "program": "dft", "known_error": "In our tests on 54 crystals with direct gaps over 1.2 eV, it missed the refractive index measured below the gap by 3% on average, while Abbe numbers were about a quarter too high, and absorption near the edge was often only half the measured."}, "notes": ["The onsets share the error of HSE06's gap. In our tests on 150 semiconductors to which it gave 1 to 4 eV, HSE06 missed the measured gap by 0.3 eV on average, and was up to about 1 eV too narrow in ionic ones.", "The remaining notes are on the crystal's structure and ground state.", "The gap in r²SCAN is typically 20 to 30% too narrow, by our tests."], "caution": "Some of these results are doubtful; see the notes after them.", "structure": {"cell": {"a": 5.58}, "sites": [["In", "1a", 0, 0, 0], ["Al", "3c", 0, 0.5, 0.5], ["P", "4e", 0.261, 0.261, 0.261]], "relaxed_in": "r²SCAN", "starting_structure": "an ordered model of a disordered alloy, made by putting other elements into a structure from the Materials Project or the Crystallography Open Database and relaxing it with the learned potential PET-OMat"}, "values": {"refractive_index_at_long_wavelengths": 2.77, "electronic_permittivity": 7.68, "refractive_index_at_589_nm": 2.99, "abbe_number": null, "onset_of_direct_absorption_at_1_per_μm_eV": 2.61, "onset_above_band_gap_eV": 0.21, "onset_of_direct_absorption_at_10_per_μm_eV": 3.75, "direct_absorption_at_589_nm_per_μm": 0, "efficiency_of_an_ideal_solar_cell_0.5_μm_thick_by_direct_absorption_percent": 9.2}, "ground_state": {"method": "r²SCAN", "program": "dft", "energy_above_hull_meV_per_atom": 12, "magnetic_order": "none"}, "notes_on_the_results": {"notes": ["Every transition is moved up by 0.35 eV, which makes the least direct gap 2.41 eV, as in HSE06. That is also its band gap.", "The transition across r²SCAN's least direct gap, at Γ, is weak: its Kane energy 2|p|²/m is 0.06 eV, as a mean over polarisations. Several states lie at each end, and the Kane energy is summed over those at one end. The first transition at that point whose mean Kane energy is 1 eV or more lies 0.12 eV higher.", "Up to 9 eV, the mean ε₂, smoothed, has a peak of 29 at 5.0 eV.", "The index rises by 0.2053 from 656 to 486 nm, for an Abbe number of 9.7, which doesn't count, since the crystal absorbs at or near those wavelengths.", "Sunlight (AM1.5G) offers 7.4 mA/cm² above the band gap of 2.41 eV, of which a film 500 nm thick on a mirror, with no reflection at its front, absorbs 4.8. With only the radiative loss of a perfect absorber with that gap, a film's efficiency would be 9.2%."]}, "run_times": {"this_property": ["HSE06 single point (8 atoms, 54 k-points): 7 s on 16 vCPUs (AMD EPYC).", "r²SCAN single point with independent-particle optics, 2 runs (8 atoms, 5×5×5 k-mesh): 5 s (1 k-point for the optics, 14 empty bands) and 21 s (34 empty bands) on 4 vCPUs (AMD EPYC).", "Together these used 3.6 vCPU-minutes."]}}